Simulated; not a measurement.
{"property": "binding of a point defect to a dislocation", "host": "GaP", "host_structure": "zinc-blende", "dislocation": "90° Shockley partial", "burgers_vector": "1/6⟨112⟩, 2.23 Å long", "line": "⟨110⟩", "glide_plane": "{111}", "core": "Ga core", "form": "glide set, with the double-period reconstruction", "defect": "C in place of Ga", "series": ["Substitutes for Ga, and its vacancy, at the 90° Shockley partial (Ga core; double period) in GaP, by defect", "C in place of Ga at the dislocations of GaP, by dislocation"], "definition": "The defect's energy in the perfect crystal less that at its best place found at the core, each over the same cell without it, so that a positive value means attraction. The defect is defined by the atoms added and removed, and may take any shape. The main value has the Fermi level at the middle of each method's own gap, and on each side the charge that HSE06 makes stable there, among those found. The cores' own bands keep their filling. The guest has left its site and is bonded to Ga, as when it changes places with a neighbour, both at the core and in the perfect crystal. No start had the guest and that neighbour far apart, which may be lower still.", "cell": "A periodic cell of 576 atoms, 15.4 Å long along the line, has two straight dislocations of opposite sign, joined by a ribbon of intrinsic stacking fault. Each lies 19 Å from the nearest other, and the cell was strained to cancel its mean stress, except along the line. The two cores are chemically unlike, and can carry opposite charges, which shifts each one's electrostatic potential. One dislocation takes the defect.", "method": "Plane-wave PAW DFT in our DFT code, at 0 K, with no vibrations or spin–orbit coupling. Every run has a cutoff of 330 eV (the middle of its fade, and below the program's default for many elements) and Gaussian smearing of 0.01 eV. r²SCAN relaxed the structures, at its own lattice. The values in HSE06 and a dielectric-dependent r²SCAN hybrid (10.7% exact exchange, which is 1/ε∞ in r²SCAN) are single points on those. Each supercell's energy follows our DFT code's search for lower electronic states, magnetic ones included. The reference is a perfect supercell of 576 atoms with the same length along the line. Forces are under 0.02 eV/Å, at the k-point (¼, ¼, ¼). Charged cells have Kumagai and Oba's correction, with r²SCAN's static permittivity (a mean of 11.4), and the two cells are aligned by the potential at the atoms farthest from the cores. A charge counts only where our own test finds its carriers bound to the defect, and not spread through the cell or along a core. A carrier that only a hybrid's own relaxation would trap is missed.", "search": "At the core the learned potential PET-MAD made 64 relaxations, from unlike sites and from random leaps. At each charge of the main search another learned potential relaxed 44 starts. DFT relaxed 38 structures: the lowest of those and some sites picked for their strain or bonding, and at other charges its own lowest and some with a bond opened, and some in which the guest had changed places with a neighbour, on selected bonds only. The perfect crystal was searched likewise, with 12 in DFT, some from such a change of places.", "known_errors": "This kind of calculation missed its small check against measurements. In Si, r²SCAN binds neutral O 44% and neutral B 90% more strongly than measured, and neutral Au 53% more weakly, though measurements average over sites. A weaker check of sites, mostly against images of nitride alloys, passed with 9 of 10: in eight cases in GaN, AlN and diamond (four from one experiment) r²SCAN puts the solute on the observed side of the core, as its size alone would, and in GaN it picks the dislocation that gathers more Al, but not the one that gathers more Mg. Binding energies in other hosts, and the charge levels, are unchecked. In 15 repeats, a cell with 1.8 times the atoms changed r²SCAN's binding by 0.025 eV (3%) on average, and by up to 0.08 eV (20%) for a charged dopant in GaAs. In 5, a longer line changed it by 0.016 eV (1%) on average. In 29 random cases, two searches from different seeds, one twice as wide and neither with exchanges of atoms, gave main values within 0.05 eV in 25. For a vacancy and an interstitial in SiC they differed by 0.6 and 0.7 eV (19 and 66%). In 6 cases the energy at some charge differed by over 0.1 eV, so the other charges and the levels are less sure. On 67 bindings in 14 semiconductors, r²SCAN in VASP differed by 0.024 eV (2%) on average, and at most by 0.18 eV (43%), for Cu in InP. That leaves out five in which VASP ended in another spin state, and those in which it gave no value. In 58 tests of r²SCAN, PBEsol and RPBE on small cells, these settings gave forces within 0.5% of those at 600 eV with the default cores.", "doubts": ["A charged defect's binding here includes the electrostatic potential of a charged line, which depends on the distance to the other core, and in a real crystal on its screening."], "charge": {"at_the_core": 1, "in_the_perfect_crystal": 1}, "binding_energy_eV": {"r²SCAN": 1.91, "HSE06": 1.97, "dielectric-dependent r²SCAN hybrid": 1.99}, "agreement": "All find attraction. They span 0.08 eV, or 4% of their mean size.", "by_charge": {"+3": {"r²SCAN at the core": "1 P + 3 Ga at 1.82–2.10 Å, 0.0 μB, but not stable while the clean core is neutral, so the core itself may hold these carriers", "r²SCAN in the perfect crystal": "not calculated"}, "+2": {"r²SCAN at the core": "1 P + 3 Ga at 1.82–2.10 Å, 1.0 μB, but not stable while the clean core is neutral, so the core itself may hold these carriers", "r²SCAN in the perfect crystal": "not calculated"}, "+1": {"r²SCAN at the core": "1 P + 3 Ga at 1.82–2.11 Å, 0.0 μB", "r²SCAN in the perfect crystal": "1 P + 3 Ga at 1.82–2.14 Å, 0.0 μB", "binding_eV": {"r²SCAN": 1.91, "HSE06": 1.97}}, "0": {"r²SCAN at the core": "2 P + 1 Ga at 1.81–2.05 Å, 1.0 μB, but not stable while the clean core is neutral, so the core itself may hold these carriers", "r²SCAN in the perfect crystal": "1 P + 3 Ga at 1.83–2.12 Å, 1.0 μB"}, "−1": {"r²SCAN at the core": "2 P + 1 Ga at 1.78–1.99 Å, 0.0 μB, but not stable while the clean core is neutral, so the core itself may hold these carriers", "r²SCAN in the perfect crystal": "3 P at 1.82–1.83 Å, 0.0 μB"}}, "charge_levels": {"about": "Transitions between the charges that count, in eV above the perfect crystal's valence edge, so with no shallow, hydrogen-like ones. HSE06 has only the charges that r²SCAN makes stable, or nearly so, in or near its gap, at the core or in the crystal. The core's are given only within the window in which the clean core stays neutral, as judged by the clean array's bands and by opening a bond to trap two carriers.", "r²SCAN": {"crystal's_gap": 1.85, "in_the_perfect_crystal": {"+1/0": 1.11, "0/−1": 1.2}, "window": [0.45, 1.27], "at_the_core": "none found", "binding_eV_with_the_Fermi_level_at_the_window's_ends": [1.91, 1.68]}, "HSE06": {"crystal's_gap": 2.23, "in_the_perfect_crystal": {"+1/−1": 1.46}, "window": [0.75, 1.72], "at_the_core": "none found", "binding_eV_with_the_Fermi_level_at_the_window's_ends": [1.97, 1.45]}}, "by_place": {"about": "r²SCAN's binding at each unlike place that it relaxed, with the charge +1 there and in the perfect crystal. In the crystal the guest has changed places with a neighbour, so a place where it has kept its site is omitted, unless that is the best. Where the guest has left its site, x and y are its own, and the volume is that site's.", "columns": ["x from the core's middle (Å)", "y", "the clean site's volume (% over the crystal's)", "nearest atoms", "binding (eV)"], "rows": [[3.2, 2.9, 5.8, "1 P + 3 Ga at 1.82–2.11 Å", 1.91], [-3.4, 2.9, 4.7, "1 P + 3 Ga at 1.84–2.08 Å", 1.85], [3.9, -0.1, 5.8, "1 P + 3 Ga at 1.82–2.14 Å", 1.76], [-0.9, -0.1, 1.6, "1 P + 3 Ga at 1.85–2.14 Å", 1.39], [3.9, -0.1, 5.8, "1 P + 3 Ga at 1.86–2.12 Å", 1.34], [0.6, -0.1, 1.6, "1 P + 3 Ga at 1.81–2.24 Å", 1.31], [-3.1, 3.2, -4.9, "1 P + 3 Ga at 1.79–2.14 Å", 1.12]]}, "structures_in_r²SCAN": {"about": "Of the main states. Atoms are given in Å from the guest, with z along the line, and at the core y normal to {111}. The crystal's nearest neighbours are 2.36 Å apart. A Löwdin charge depends on its basis, and suits only a comparison of the two places.", "clean_core": {"period_ang": 7.71, "in_7.71_ang_of_line": {"rings_of_3_4_5_or_7_atoms": {"5": 4, "7": 8}, "atoms_without_their_four_usual_neighbours": {"Ga bonded to 1 Ga and 3 P": 4}}, "shortest_and_longest_bonds_ang": {"Ga–P": [2.31, 2.51], "Ga–Ga": [2.46, 2.46]}, "least_and_greatest_bond_angle_deg": [93, 137]}, "at_the_core": {"ang_from_the_core's_middle": 4.3, "side": "the extra half-plane's (compressed)", "clean_site's_Voronoi_volume_percent_over_the_crystal's": 5.8, "clean_site's_neighbours": {"Ga": 1, "P": 3}, "electron's_potential_energy_at_the_clean_site_over_the_far_atoms'_eV": 0.83, "nearest_atoms": "1 P + 3 Ga at 1.82–2.11 Å", "ang_off_its_site": 2.18, "host_atoms_that_moved_over_0.3_bonds": 1, "Lowdin_charge_e": -0.75, "moment_added_to_the_cell_muB": 0.0, "charge_correction_eV": 0.07, "shape": "The guest has left its site and is bonded to Ga, as when it changes places with a neighbour. The clean site is the one that it has left.", "atoms": ["C 0.00 0.00 0.00", "P -0.32 -1.79 0.15", "Ga 1.91 0.74 -0.03", "Ga -0.94 0.83 1.66", "Ga -0.96 0.70 -1.74", "P 0.55 -2.92 -1.70", "P 0.76 -2.94 1.79", "P -3.19 0.16 1.75", "Ga -2.73 -2.08 1.30", "P 3.19 0.07 1.86", "P 3.16 0.07 -1.92", "P -0.06 0.09 3.74", "P -1.03 3.10 -1.92", "P -3.23 0.08 -2.04", "P -1.01 3.18 1.85", "P 2.21 3.12 -0.02", "P -0.07 0.07 -3.85", "Ga 2.91 -2.26 -1.90", "Ga 3.03 -2.26 1.88"]}, "in_the_perfect_crystal": {"nearest_atoms": "1 P + 3 Ga at 1.82–2.14 Å", "ang_off_its_site": 2.14, "host_atoms_that_moved_over_0.3_bonds": 1, "Lowdin_charge_e": -0.74, "moment_added_to_the_cell_muB": 0.0, "charge_correction_eV": 0.07, "shape": "The guest has left its site and is bonded to Ga, as when it changes places with a neighbour.", "atoms": ["C 0.00 0.00 0.00", "P 0.00 -1.81 0.00", "Ga 1.96 0.84 0.00", "Ga -0.98 0.84 -1.70", "Ga -0.98 0.84 1.70", "P -2.07 -2.80 0.00", "P 1.04 -2.80 1.80", "P 1.04 -2.80 -1.80", "P -3.28 0.24 -1.90", "P 3.28 0.24 -1.90", "P -3.28 0.24 1.90", "P 3.28 0.24 1.90", "P 0.00 0.24 -3.80", "P 0.00 0.24 3.80", "P -1.08 3.25 1.88", "P -1.08 3.25 -1.88", "P 2.17 3.25 0.00"]}}, "run_times": ["r²SCAN relaxation of the host alone in the dipole's cell, with a search for lower electronic states, in our DFT code (576 atoms): 44 s on one H200.", "a search of a defect's sites and shapes, with the learned potential PET-MAD, 2 runs (576 atoms): 317 to 349 s each on 16 vCPUs (AMD EPYC 9755).", "r²SCAN relaxation of the defect in the dipole's cell, with a search for lower electronic states, in our DFT code, 38 runs (576 atoms): 44 to 223 s each on one H100.", "relaxations with a learned potential, and not DFT, 10 runs (576 atoms): 4 to 9 s each on one shared H100.", "r²SCAN relaxation of the host after the guest has left, in the dipole's cell, with a search for lower electronic states, in our DFT code, 5 runs (576 atoms): 46 to 62 s each on one H100.", "HSE06 single point of the defect in the dipole's cell, with a search for lower electronic states, in our DFT code, 4 runs (576 atoms): 88 to 106 s each on one H100.", "HSE06 single point of the host alone in the dipole's cell, with a search for lower electronic states, in our DFT code (576 atoms): 79 s on one H200.", "r²SCAN relaxation of carriers that the clean core traps, in the dipole's cell, with a search for lower electronic states, in our DFT code, 2 runs (576 atoms): 54 to 75 s each on one H200.", "HSE06 single point of carriers that the clean core traps, in the dipole's cell, with a search for lower electronic states, in our DFT code (576 atoms): 81 s on one H200.", "dielectric-dependent r²SCAN hybrid single point of the defect in the dipole's cell, with a search for lower electronic states, in our DFT code (576 atoms): 115 s on one H100.", "dielectric-dependent r²SCAN hybrid single point of the host alone in the dipole's cell, with a search for lower electronic states, in our DFT code (576 atoms): 105 s on one H200.", "r²SCAN relaxation of the host alone in the perfect supercell, with a search for lower electronic states, in our DFT code (576 atoms): 35 s on one H200.", "r²SCAN relaxation of the defect in the perfect supercell, with a search for lower electronic states, in our DFT code, 12 runs (576 atoms): 42 to 150 s each on one H100.", "HSE06 single point of the defect in the perfect supercell, with a search for lower electronic states, in our DFT code, 3 runs (576 atoms): 86 to 100 s each on one H100.", "HSE06 single point of the host alone in the perfect supercell, with a search for lower electronic states, in our DFT code (576 atoms): 79 s on one H200.", "dielectric-dependent r²SCAN hybrid single point of the defect in the perfect supercell, with a search for lower electronic states, in our DFT code (576 atoms): 120 s on one H100.", "dielectric-dependent r²SCAN hybrid single point of the host alone in the perfect supercell, with a search for lower electronic states, in our DFT code (576 atoms): 112 s on one H200."]}